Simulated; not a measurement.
{"formula": "Ba4Ti3O10", "space_group": "I4/mmm", "property": "Seebeck coefficient against doping and temperature", "of": {"carriers": "electrons"}, "method": {"name": "Boltzmann equation at a constant relaxation time, on r²SCAN's bands with spin–orbit coupling", "program": "The DFT code and BoltzTraP2 26.3.1", "known_error": "In our only tests with gaps over 1 eV in r²SCAN, on three oxides and TiCoSb, whose gaps reach 2.2 eV, it fell short of all 14 measured coefficients, typically by a third. Our checks add no k-points between the lines that a note describes, so a value can occasionally be off by several times what they show, above all where many bands cross near an edge, as in a supercell."}, "notes": ["Each mass is that of one parabolic band with as many electrons and the same conductivity or Seebeck coefficient.", "While one sign of carrier conducts, the coefficient depends on how the relaxation time changes with energy, and not on its length. The second set of values has scattering in proportion to the density of states, which in doped crystals missed measurements by more, nearly always falling short, and sometimes had the wrong sign.", "The highest power factor is sought among the dopings of 10¹⁷ to 10²¹ per cm³ that give the coefficient the carriers' own sign, and leave the Fermi level within 0.5 eV of the gap.", "Doping only moves the Fermi level in the static crystal's bands, which is crude at 10²¹ per cm³. Phonon drag and polarons are left out, and whether the crystal can be so doped or so heated isn't calculated.", "The remaining notes are on the crystal's structure and ground state.", "The gap in r²SCAN is typically 20 to 30% too narrow, by our tests."], "caution": "Some of these results are doubtful; see the notes after them.", "structure": {"cell": {"a": 4.002, "c": 29.332}, "sites": [["Ba", "4e", 0, 0, 0.2987], ["Ba", "4e", 0, 0, 0.4325], ["Ti", "2a", 0, 0, 0], ["Ti", "4e", 0, 0, 0.1373], ["O", "4c", 0, 0.5, 0], ["O", "4e", 0, 0, 0.0679], ["O", "4e", 0, 0, 0.2033], ["O", "8g", 0, 0.5, 0.1369]], "relaxed_in": "r²SCAN", "starting_structure": "a guess, made by putting other elements into another crystal's structure, and relaxing or resizing it with learned potentials"}, "values": {"net_doping_per_cm3": [1e+18, 1e+19, 1e+20, 1e+21], "seebeck_coefficient_microvolt_per_K": {"300 K": [-536, -338, -143, -27], "600 K": [-602, -404, -208, -59], "900 K": [-648, -450, -254, -96]}, "seebeck_coefficient_with_scattering_by_density_of_states_microvolt_per_K": {"300 K": [-527, -329, -135, -11], "600 K": [-581, -383, -184, -16], "900 K": [-612, -414, -215, -32]}, "seebeck_coefficient_by_axis_microvolt_per_K": {"a": {"300 K": [-536, -338, -143, -27], "600 K": [-602, -404, -208, -59], "900 K": [-648, -449, -254, -95]}, "c": {"300 K": [null, null, null, null], "600 K": [-924, -735, -612, -337], "900 K": [-1000, -801, -595, -287]}}, "conductivity_over_relaxation_time_1e18_per_ohm_m_s": {"300 K": [0.039, 0.39, 3.8, 31], "600 K": [0.037, 0.37, 3.7, 29], "900 K": [0.035, 0.35, 3.4, 28]}, "conductivity_over_relaxation_time_by_axis_1e18_per_ohm_m_s": {"a": {"300 K": [0.058, 0.58, 5.8, 46], "600 K": [0.056, 0.56, 5.5, 44], "900 K": [0.052, 0.52, 5.1, 41]}, "c": {"300 K": [null, null, null, null], "600 K": [2e-05, 0.0002, 0.0022, 0.28], "900 K": [0.00011, 0.0011, 0.013, 0.51]}}, "fermi_level_above_the_conduction_band_bottom_eV": {"300 K": [-0.1, -0.04, 0.04, 0.29], "600 K": [-0.25, -0.13, 0.0, 0.27], "900 K": [-0.42, -0.24, -0.05, 0.25]}, "conductivity_mass_in_electron_masses": {"300 K": [0.73, 0.73, 0.73, 0.91], "600 K": [0.76, 0.76, 0.77, 0.96], "900 K": [0.81, 0.81, 0.83, 1.0]}, "seebeck_mass_in_electron_masses": {"300 K": [1.4, 1.4, 1.2, 0.9], "600 K": [1.2, 1.2, 1.1, 1.0], "900 K": [1.1, 1.1, 1.1, 1.1]}, "highest_power_factor_over_relaxation_time_1e10_W_per_m_K2_s": {"300 K": 8.0, "600 K": 17, "900 K": 27}, "doping_at_that_power_factor_per_cm3": {"300 K": 8e+19, "600 K": 2e+20, "900 K": 4e+20}, "seebeck_coefficient_at_that_power_factor_microvolt_per_K": {"300 K": -165, "600 K": -161, "900 K": -152}, "gap_of_these_bands_eV": 2.15}, "ground_state": {"method": "r²SCAN", "program": "dft", "energy_above_hull_meV_per_atom": 7, "magnetic_order": "none"}, "notes_on_the_results": {"notes": ["The bands have a gap of 2.15 eV, against a gap of 2.15 eV without spin–orbit coupling.", "The sums count the calculated bands' states within 1.2 eV of the band edges, with BoltzTraP2's limit on the Fermi function's argument (fd._FD_XMAX) set to 60. For the second set, our script finds the mean squared velocity at each energy in bins of 0.005 meV, on up to eight randomly shifted k-meshes.", "BoltzTraP2 interpolated the bands from 145 k-points that symmetry leaves distinct, and misses further points near the edges by about 3 meV. The crystal's lattice planes lie up to 14.7 Å apart, so each k-point near a band edge was put on a line of 12 across the zone, at right angles to those planes. As a check, the sums were repeated with lines of half as many, and with a Fourier series that is smoother from one line to the next, each time with other random shifts. That changes the given tables of Seebeck coefficients and conductivities by 4% or less, with a coefficient's size taken as at least 86 μV/K and at most 500. Any that it changes by over 5%, or doesn't give, is null, as is an axis's coefficient wherever its conductivity is. So is any mass or power factor that rests on one, or itself changes by over 10%, or whose best doping isn't settled.", "The values without an axis are for grains of all orientations side by side. It can conduct under 5% as well along c as it does at best, so the coefficient there is of little use."]}, "run_times": {"this_property": ["r²SCAN+SOC single point with band energies, 2 runs (17 atoms, 49 k-points): 17 s (bands at 30 k-points) and 18 s (bands at 53 k-points) on 16 vCPUs (AMD EPYC).", "r²SCAN+SOC single point with band energies (17 atoms, 49 k-points, bands at 108 k-points): 60 s on 16 vCPUs (Intel Xeon).", "BoltzTraP2, band interpolation and Boltzmann transport, 3 runs (17 atoms, 18 bands): from 12 s (80 irreducible k-points) to 15 s (145 irreducible k-points) on 4 vCPUs (Intel Xeon), summing to 41 s.", "Together these used 28 vCPU-minutes."]}}